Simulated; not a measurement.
{"formula": "YZr3Fe8", "space_group": "R3m", "property": "magnetocrystalline anisotropy and orbital moments", "method": {"name": "r²SCAN with spin–orbit coupling, in the projected form, by second variation, summed by tetrahedra, without the spins' canting", "program": "dft", "known_error": "On 20 ferromagnetic metals in our tests, given their measured structures and orders, it had the measured easy direction for 16 and the anisotropy constant within a factor of two for 10, but another order can reverse its sign. r²SCAN has no unique form for spins that can tilt. On 60 random magnets with small cells, in the DFT code but with smearing, older PAW data and coarser k-meshes, the spin–orbit part in its multicollinear form, which we trust less, differed from the projected form's by a median of 21%, and had the other sign for 6."}, "notes": ["The anisotropy field is 2K/M, the magnetic hardness is √(K/μ₀M²), and the bound on the energy product is for a coercivity as large as that field.", "The anisotropy is for 0 K, and includes the dipolar energy. We haven't tested the orbital moments against measurements.", "An element's sites are numbered as they come in the structure.", "The remaining notes are on the crystal's structure and ground state.", "r²SCAN puts the magnetic metals Cr, Fe and Co too low in energy beside many of their compounds, so one that has been made can seem unstable, most of all where that element is among its competing phases.", "r²SCAN can give a metal moments that are too large, or that the real one lacks, and can choose the wrong order."], "values": {"anisotropy_constant_MJ_per_m3": 0.032, "anisotropy_energy_meV_per_magnetic_atom": 0.0045, "easy_axis": "c", "direction_is_clear_of_the_k_point_error": true, "anisotropy_field_T": 0.089, "magnetic_hardness_parameter": 0.22, "bound_on_the_energy_product_kJ_per_m3": 57, "spin_magnetisation_T": 0.89, "orbital_moments_μB": {"spins along c": {"Y": -0.005, "Zr1": -0.022, "Zr2": -0.019, "Zr3": -0.02, "Fe1": 0.045, "Fe2": 0.043, "Fe3": 0.045, "Fe4": 0.045}, "spins along a": {"Y": -0.005, "Zr1": -0.02, "Zr2": -0.019, "Zr3": -0.022, "Fe1": 0.046, "Fe2": 0.044, "Fe3": 0.045, "Fe4": 0.045}}}, "structure": {"cell": {"a": 5.065, "c": 24.818}, "sites": [["Y", "3a", 0, 0, 0], ["Zr", "3a", 0, 0, 0.1257], ["Zr", "3a", 0, 0, 0.4998], ["Zr", "3a", 0, 0, 0.624], ["Fe", "3a", 0, 0, 0.3124], ["Fe", "3a", 0, 0, 0.8125], ["Fe", "9b", 0.1662, 0.8338, 0.3971], ["Fe", "9b", 0.1673, 0.8327, 0.8945]], "relaxed_in": "r²SCAN", "starting_structure": "a calculated one from the Alexandria database"}, "ground_state": {"method": "r²SCAN", "program": "dft", "energy_above_hull_meV_per_atom": 18, "magnetic_order": "ferrimagnetic"}, "notes_on_the_results": {"notes": ["Spin–orbit coupling is added to the collinear state by second variation. In r²SCAN the spin moments within atomic spheres are Y −0.47, Zr1 −0.80, Zr2 −0.76, Zr3 −0.88, Fe1 2.54, Fe2 2.53, Fe3 2.54, Fe4 2.54 μB. The magnetic atoms are taken to be those of Fe1, Fe2, Fe3 and Fe4.", "The easy axis is c. Spins at right angles to it, along a, cost 0.0045 meV per magnetic atom more, so K = 0.0316 MJ/m³, to within about 0.0143 from the k-points and how they are summed.", "In meV per magnetic atom, the energy along a less that along c is made of +0.0042 from spin–orbit coupling in second variation with smearing, +0.0004 from removing the smearing and +0.0000 from the dipolar fields between the atoms (without a sample's shape). Half the change in each element's spin–orbit energy is Y −0.0046, Zr +0.0083, Fe +0.0005. That splits what two elements cause together equally between them, and would add up to the first part if second order were exact.", "Orbital moments are means over a site's atoms, projected on orthogonalised (Löwdin) atomic orbitals, in second variation, and positive where parallel to the atom's spin.", "The dipolar part is summed over the spin density of the run without spin–orbit coupling. It leaves out each atom's field on itself, taking an atom to be all the points that lie nearest to it. With touching spheres as the atoms, it would be −0.0001 meV per magnetic atom, in place of +0.0000.", "In its projected form, r²SCAN sees the spin density only along the direction that is being tested, so a tilt of the spins away from that direction has no exchange field. Symmetry lets the spins cant when they lie along some of these directions. The projected form leaves out the energy of that canting, which can exceed the whole anisotropy, and reverse its sign.", "The finest k-mesh has 2,048 points. The directions' energies are summed on it by tetrahedra, which have no smearing but converge more slowly with the k-mesh. The density, the spin and orbital moments and the elements' shares have a Gaussian smearing of 0.1 eV. The PAW data and the cutoff, of 561 eV, are the defaults of the DFT code."]}, "run_times": {"this_property": ["r²SCAN single point (12 atoms, 256 k-points, spin-polarised): 50 s on 4 vCPUs (Intel Xeon).", "NumPy and SciPy, dipolar sum over the spin density: 8 s on 4 vCPUs (Intel Xeon).", "r²SCAN single point with force-theorem magnetic anisotropy, continued from the converged state (12 atoms, 256 k-points, 2,048-point k-mesh for the non-self-consistent bands, spin-polarised): 8.7 min on 4 vCPUs (Intel Xeon).", "Together these used 39 vCPU-minutes."]}}